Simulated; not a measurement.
{"material": "amorphous B₀.₈Mg₀.₂O₁.₄ on InAs", "family": "amorphous insulators on silicon, germanium and other cubic channels", "design": {"channel": "InAs", "host": "B", "guest": "Mg", "share": 0.2, "nitrogen": 0}, "what": "one periodic stack of amorphous B₀.₈Mg₀.₂O₁.₄ and InAs(001), with two interfaces", "formula": "In48Mg16As40B64O124", "method": "A stack is periodic, with two abrupt interfaces on InAs(001), and has no native oxide, interlayer, hydrogen or fixed charge. Both of the channel's faces end in In. The insulator has just enough extra anions to take the electrons of the faces' cut bonds. The insulator was melted and quenched between the faces by the learned potential PET-MAD, with every mass set to 25 u, under restraints that keep the channel whole, its back bonds free of anions, the anions apart and the film unpolarised. Then r²SCAN relaxed it for up to about eight steps at one k-point, with the channel's inner planes held, and lined up the two sides by the potentials at their atoms. The insulator's edges are medians over 6 cells of the glass alone, which PET-MAD quenched and r²SCAN relaxed. They are from PBE0 with 1/ε∞ of exact exchange, in one snapshot of PET-MAD's zero-point and 300 K vibrations. The channel's edges are HSE06's at r²SCAN's lattice, with the valence edge raised as spin–orbit coupling raises r²SCAN's. The code is our DFT code, but for the channel's lattice and spin–orbit shift and the glass's ε∞, which are VASP's.", "check_against_measurements": {"summary": "This method failed its check, against internal photoemission from one group on 12 channels and photoemission from seven groups on silicon. Between channels, a change in the insulator's conduction edge over the channel's valence edge was 0.68 eV off (root mean square), where 0.5 was allowed and predicting no change gives 0.70. A change of insulator was 0.69 eV off for electrons, against 0.64, and 0.87 for holes, against 0.92. Without silica, both were about twice as far off as predicting no change. Against internal photoemission, the conduction edges of insulators other than silica lay 0.5 eV too low on silicon, on average, and 0.5 eV too high on germanium. Barriers for holes were 0.7 eV too high on average, and Al₂O₃'s and HfO₂'s on silicon 0.9 to 2.3 eV too high. Nine of the alloy channels weren't compared, SiGe among them. The channel's gap, which the barrier for electrons subtracts, is unchecked, as are the density, the permittivity and the bonds.", "properties": {}}, "caveats": ["The potential feels no long-range field, and it sets where the ions near the interface end up, and so the interface's dipole. Melting eight pairs again in r²SCAN moved their mean barriers by up to 0.7 eV, and the standard errors leave that out.", "A stack has a gap if r²SCAN gives it over 0.3 eV at its one k-point. The others are averaged in, and the mean is unsound if they are the majority.", "By our own rule, a cell is partly crystallised if its cations' strongest Bragg peak is over half a perfect crystal's. Glassy ones have 0.15 to 0.4 of it, and some lie between.", "The hybrid's gaps of these glasses can miss those of real films by about 2 eV either way. Silica's is 9.9 eV against a measured 8.9 (Afanas'ev and Stesmans, 2000)."], "this_stack": {"electron_barrier_ev": 5.207, "hole_barrier_ev": 3.497, "r2scan_gap_at_one_k_point_ev": 1.435}, "mean_of_all_stacks": {"electron_barrier_ev": 4.958, "hole_barrier_ev": 3.749, "percent_with_a_gap": 100.0}, "partly_crystallised": false, "strongest_bragg_peak_of_the_cations": 0.121, "mean_atom_of_the_channel_faces": {"bonds_to_insulator_anions": 2.812, "bonds_to_insulator_cations": 0.312, "bonds_along_the_face": 0.0, "share_with_under_four_bonds": 0.0}, "largest_force_left_ev_angstrom": 0.326, "quench_ps": 14.4, "structure_from_learned_potential": {"lattice_angstrom": [[12.219, 0.0, 0.0], [0.0, 12.219, 0.0], [0.0, 0.0, 36.701]], "sites_fractional": [["In", 0.9998, 0.9968, 0.4164], ["In", 0.2622, 0.2466, 0.4146], ["In", 0.0107, 0.5076, 0.4096], ["In", 0.242, 0.7377, 0.4093], ["In", 0.4937, 0.0014, 0.416], ["In", 0.7198, 0.2405, 0.4045], ["In", 0.4905, 0.4952, 0.4189], ["In", 0.7345, 0.7575, 0.4188], ["As", 0.1342, 0.3726, 0.3742], ["As", 0.3778, 0.1225, 0.3719], ["As", 0.1155, 0.8703, 0.3726], ["As", 0.3767, 0.615, 0.374], ["As", 0.614, 0.3863, 0.37], ["As", 0.8726, 0.1208, 0.3747], ["As", 0.6222, 0.8794, 0.3747], ["As", 0.869, 0.6306, 0.3745], ["In", 0.0003, 0.2489, 0.3335], ["In", 0.2468, 0.9963, 0.3336], ["In", 0.9944, 0.7461, 0.3317], ["In", 0.2499, 0.4972, 0.3312], ["In", 0.4985, 0.2488, 0.3312], ["In", 0.7497, 0.9982, 0.3319], ["In", 0.5004, 0.75, 0.3331], ["In", 0.7539, 0.5028, 0.3319], ["As", 0.125, 0.125, 0.2913], ["As", 0.375, 0.375, 0.2913], ["As", 0.125, 0.625, 0.2913], ["As", 0.375, 0.875, 0.2913], ["As", 0.625, 0.125, 0.2913], ["As", 0.875, 0.375, 0.2913], ["As", 0.625, 0.625, 0.2913], ["As", 0.875, 0.875, 0.2913], ["In", 0.0, 0.0, 0.2497], ["In", 0.25, 0.25, 0.2497], ["In", 0.0, 0.5, 0.2497], ["In", 0.25, 0.75, 0.2497], ["In", 0.5, 0.0, 0.2497], ["In", 0.75, 0.25, 0.2497], ["In", 0.5, 0.5, 0.2497], ["In", 0.75, 0.75, 0.2497], ["As", 0.125, 0.375, 0.2081], ["As", 0.375, 0.125, 0.2081], ["As", 0.125, 0.875, 0.2081], ["As", 0.375, 0.625, 0.2081], ["As", 0.625, 0.375, 0.2081], ["As", 0.875, 0.125, 0.2081], ["As", 0.625, 0.875, 0.2081], ["As", 0.875, 0.625, 0.2081], ["In", 0.0, 0.25, 0.1665], ["In", 0.25, 0.0, 0.1665], ["In", 0.0, 0.75, 0.1665], ["In", 0.25, 0.5, 0.1665], ["In", 0.5, 0.25, 0.1665], ["In", 0.75, 0.0, 0.1665], ["In", 0.5, 0.75, 0.1665], ["In", 0.75, 0.5, 0.1665], ["As", 0.125, 0.125, 0.1248], ["As", 0.375, 0.375, 0.1248], ["As", 0.125, 0.625, 0.1248], ["As", 0.375, 0.875, 0.1248], ["As", 0.625, 0.125, 0.1248], ["As", 0.875, 0.375, 0.1248], ["As", 0.625, 0.625, 0.1248], ["As", 0.875, 0.875, 0.1248], ["In", 0.9986, 0.0042, 0.0849], ["In", 0.2418, 0.2555, 0.083], ["In", 0.0037, 0.5001, 0.0803], ["In", 0.2506, 0.7479, 0.0834], ["In", 0.5047, 0.995, 0.0839], ["In", 0.7457, 0.2576, 0.0844], ["In", 0.4984, 0.5016, 0.0853], ["In", 0.7529, 0.7475, 0.0833], ["As", 0.141, 0.3854, 0.0376], ["As", 0.3774, 0.1276, 0.0445], ["As", 0.1183, 0.8739, 0.0432], ["As", 0.3797, 0.6222, 0.0419], ["As", 0.6336, 0.3974, 0.0429], ["As", 0.8792, 0.137, 0.0455], ["As", 0.6163, 0.8588, 0.0429], ["As", 0.8701, 0.6246, 0.0392], ["In", 0.9746, 0.2915, 0.0054], ["In", 0.2657, 0.9799, 0.0088], ["In", 0.9829, 0.7641, 0.0008], ["In", 0.2963, 0.5084, 0.9876], ["In", 0.5126, 0.2585, 0.0097], ["In", 0.7459, 0.0007, 0.015], ["In", 0.516, 0.7073, 0.9939], ["In", 0.7419, 0.5136, 0.9894], ["Mg", 0.5418, 0.1705, 0.8953], ["O", 0.1598, 0.6455, 0.5034], ["O", 0.0597, 0.6786, 0.8347], ["O", 0.9518, 0.1166, 0.8092], ["B", 0.2939, 0.4571, 0.5677], ["O", 0.9338, 0.2145, 0.9513], ["B", 0.63, 0.358, 0.9313], ["O", 0.8733, 0.394, 0.6478], ["O", 0.4688, 0.9625, 0.6818], ["O", 0.5725, 0.8229, 0.717], ["Mg", 0.1566, 0.8712, 0.6309], ["O", 0.8556, 0.5806, 0.631], ["O", 0.0437, 0.0672, 0.4705], ["O", 0.5948, 0.4507, 0.4612], ["B", 0.4831, 0.5155, 0.5721], ["B", 0.3307, 0.3488, 0.8438], ["O", 0.6701, 0.1304, 0.9251], ["Mg", 0.7286, 0.5211, 0.7425], ["O", 0.797, 0.4491, 0.7865], ["O", 0.4066, 0.5723, 0.4799], ["Mg", 0.6602, 0.7677, 0.93], ["O", 0.5057, 0.0436, 0.5363], ["B", 0.4175, 0.6848, 0.4882], ["B", 0.1001, 0.6714, 0.4729], ["B", 0.2367, 0.8805, 0.5559], ["B", 0.651, 0.7488, 0.8485], ["O", 0.1251, 0.5301, 0.6699], ["O", 0.6715, 0.7958, 0.8146], ["O", 0.4144, 0.6063, 0.9562], ["B", 0.6452, 0.8945, 0.733], ["O", 0.9042, 0.8621, 0.4359], ["O", 0.7156, 0.7259, 0.5249], ["O", 0.6855, 0.8402, 0.4688], ["O", 0.3416, 0.882, 0.4193], ["B", 0.4285, 0.3202, 0.4716], ["O", 0.0708, 0.5914, 0.9086], ["B", 0.3755, 0.9011, 0.6645], ["O", 0.5605, 0.8358, 0.5708], ["B", 0.9854, 0.019, 0.6699], ["B", 0.3864, 0.855, 0.4521], ["B", 0.0964, 0.5986, 0.9462], ["Mg", 0.4726, 0.89, 0.5274], ["O", 0.9598, 0.8142, 0.8649], ["B", 0.957, 0.7113, 0.8469], ["O", 0.4992, 0.5156, 0.5334], ["Mg", 0.1689, 0.3779, 0.665], ["B", 0.3562, 0.296, 0.9446], ["B", 0.7975, 0.3394, 0.7875], ["B", 0.2057, 0.3176, 0.7426], ["O", 0.9294, 0.0733, 0.6921], ["B", 0.3726, 0.0884, 0.9438], ["B", 0.8622, 0.9284, 0.9497], ["B", 0.0011, 0.2026, 0.5545], ["B", 0.1327, 0.6277, 0.6597], ["Mg", 0.6309, 0.148, 0.7656], ["O", 0.9914, 0.1235, 0.5299], ["O", 0.7127, 0.4297, 0.9332], ["O", 0.6188, 0.3936, 0.8423], ["O", 0.7102, 0.6477, 0.7741], ["B", 0.6963, 0.9831, 0.6446], ["B", 0.3881, 0.2794, 0.6618], ["B", 0.6654, 0.5359, 0.4585], ["O", 0.0819, 0.7057, 0.9582], ["O", 0.9161, 0.2618, 0.5699], ["O", 0.5377, 0.8397, 0.955], ["O", 0.4095, 0.7969, 0.6789], ["O", 0.1404, 0.115, 0.4193], ["O", 0.8031, 0.8595, 0.9293], ["Mg", 0.7425, 0.9689, 0.7935], ["O", 0.0274, 0.9937, 0.851], ["B", 0.9654, 0.1101, 0.9455], ["O", 0.6946, 0.0786, 0.6618], ["O", 0.5045, 0.6767, 0.9027], ["O", 0.1748, 0.5525, 0.8048], ["O", 0.3082, 0.6853, 0.9079], ["O", 0.3964, 0.3449, 0.4366], ["O", 0.6389, 0.1198, 0.9912], ["O", 0.8622, 0.6599, 0.8423], ["O", 0.4698, 0.162, 0.7555], ["B", 0.5804, 0.1793, 0.4683], ["O", 0.4094, 0.1929, 0.9368], ["O", 0.9781, 0.2464, 0.4782], ["B", 0.7715, 0.1663, 0.4803], ["O", 0.2583, 0.5464, 0.5472], ["B", 0.1461, 0.3166, 0.5867], ["B", 0.4911, 0.8563, 0.6948], ["O", 0.1357, 0.725, 0.6492], ["O", 0.3219, 0.3529, 0.6532], ["O", 0.5586, 0.3395, 0.9036], ["O", 0.6322, 0.4083, 0.7269], ["O", 0.1213, 0.6217, 0.4396], ["O", 0.8833, 0.9079, 0.9862], ["O", 0.1074, 0.2321, 0.5628], ["O", 0.6395, 0.9637, 0.6128], ["Mg", 0.557, 0.1043, 0.6898], ["B", 0.9052, 0.3046, 0.4585], ["O", 0.0655, 0.4916, 0.8533], ["O", 0.1468, 0.517, 0.9634], ["O", 0.6097, 0.2006, 0.8459], ["O", 0.851, 0.0949, 0.487], ["O", 0.1075, 0.3412, 0.6181], ["O", 0.3554, 0.7496, 0.4638], ["O", 0.4876, 0.2294, 0.481], ["O", 0.7951, 0.2603, 0.4582], ["B", 0.9382, 0.0269, 0.8314], ["B", 0.5369, 0.6048, 0.8763], ["O", 0.7975, 0.3321, 0.7025], ["O", 0.8858, 0.4519, 0.5861], ["O", 0.2334, 0.3623, 0.5666], ["B", 0.0289, 0.4991, 0.8889], ["O", 0.646, 0.0029, 0.7297], ["O", 0.1742, 0.172, 0.9047], ["O", 0.9077, 0.405, 0.5264], ["Mg", 0.8655, 0.3591, 0.9343], ["O", 0.8069, 0.5253, 0.6912], ["O", 0.3916, 0.3863, 0.4999], ["O", 0.1604, 0.8641, 0.578], ["O", 0.0402, 0.9638, 0.6478], ["O", 0.8846, 0.274, 0.7804], ["O", 0.2435, 0.2891, 0.8588], ["O", 0.2948, 0.9323, 0.6453], ["B", 0.0995, 0.5737, 0.8309], ["O", 0.3841, 0.352, 0.9749], ["O", 0.4928, 0.5055, 0.8755], ["Mg", 0.1643, 0.7372, 0.9055], ["B", 0.4508, 0.9055, 0.9604], ["B", 0.376, 0.201, 0.7566], ["O", 0.3462, 0.1682, 0.5462], ["O", 0.9501, 0.5682, 0.4938], ["O", 0.6583, 0.2131, 0.7179], ["O", 0.4323, 0.3298, 0.857], ["B", 0.8519, 0.5971, 0.4787], ["B", 0.1676, 0.1106, 0.9353], ["B", 0.6999, 0.7846, 0.4974], ["O", 0.8748, 0.4087, 0.9844], ["O", 0.7509, 0.8942, 0.6613], ["B", 0.2217, 0.454, 0.7955], ["B", 0.1663, 0.5591, 0.5265], ["Mg", 0.8141, 0.8813, 0.8767], ["O", 0.8582, 0.6956, 0.4599], ["O", 0.3129, 0.8966, 0.5336], ["B", 0.5253, 0.3969, 0.8685], ["O", 0.7194, 0.8428, 0.7571], ["O", 0.2038, 0.1991, 0.4725], ["B", 0.8804, 0.1602, 0.7844], ["O", 0.6657, 0.1584, 0.4912], ["O", 0.1322, 0.8783, 0.8891], ["O", 0.0748, 0.0805, 0.9522], ["O", 0.7716, 0.7065, 0.671], ["O", 0.1855, 0.4066, 0.7645], ["B", 0.8284, 0.4147, 0.6808], ["B", 0.1309, 0.1293, 0.4561], ["O", 0.6147, 0.639, 0.8496], ["O", 0.6633, 0.6533, 0.9704], ["B", 0.6971, 0.7532, 0.7806], ["O", 0.3712, 0.873, 0.9838], ["Mg", 0.7528, 0.5625, 0.8218], ["O", 0.2629, 0.0709, 0.9528], ["O", 0.5077, 0.0497, 0.8625], ["O", 0.3912, 0.4591, 0.5841], ["O", 0.4609, 0.9222, 0.4675], ["O", 0.1684, 0.3013, 0.7103], ["O", 0.0384, 0.7669, 0.473], ["B", 0.649, 0.1686, 0.9575], ["B", 0.6419, 0.2931, 0.8286], ["B", 0.572, 0.0871, 0.8369], ["O", 0.8973, 0.0271, 0.9343], ["B", 0.624, 0.8601, 0.599], ["O", 0.6992, 0.2803, 0.7963], ["B", 0.4271, 0.1069, 0.5414], ["O", 0.0836, 0.4821, 0.5295], ["B", 0.9028, 0.3692, 0.5623], ["B", 0.2325, 0.2628, 0.894], ["O", 0.8393, 0.9759, 0.8347], ["B", 0.4352, 0.491, 0.5048], ["O", 0.8077, 0.0987, 0.7651], ["O", 0.9608, 0.4288, 0.903], ["B", 0.9389, 0.7795, 0.4568], ["O", 0.6746, 0.8045, 0.878], ["O", 0.6388, 0.6185, 0.4345], ["B", 0.9784, 0.4847, 0.5167], ["O", 0.2781, 0.329, 0.9211], ["Mg", 0.783, 0.1066, 0.7072], ["B", 0.0471, 0.8956, 0.8684], ["O", 0.6806, 0.7729, 0.6168], ["Mg", 0.5856, 0.684, 0.5549], ["O", 0.3099, 0.4152, 0.8151], ["O", 0.5917, 0.1474, 0.4322], ["B", 0.4017, 0.6547, 0.922], ["O", 0.6114, 0.0456, 0.8056], ["O", 0.4792, 0.7287, 0.5136], ["O", 0.4542, 0.2058, 0.6708], ["O", 0.9213, 0.3947, 0.4389], ["B", 0.7358, 0.7907, 0.6484], ["B", 0.6861, 0.3211, 0.7161], ["O", 0.7623, 0.5347, 0.4786], ["O", 0.447, 0.0088, 0.9435], ["B", 0.9623, 0.1337, 0.4926], ["Mg", 0.229, 0.2428, 0.5248], ["B", 0.8749, 0.4735, 0.6218], ["B", 0.8115, 0.6069, 0.6638], ["O", 0.6171, 0.2834, 0.9612], ["O", 0.5517, 0.5737, 0.5908], ["O", 0.2791, 0.2365, 0.7597]]}, "structure_after_r2scan": {"lattice_angstrom": [[12.219, 0.0, 0.0], [0.0, 12.219, 0.0], [0.0, 0.0, 36.701]], "sites_fractional": [["In", 0.9964, 0.999, 0.4173], ["In", 0.2615, 0.2439, 0.4175], ["In", 0.0137, 0.5058, 0.408], ["In", 0.2403, 0.7385, 0.405], ["In", 0.4948, 0.9981, 0.4163], ["In", 0.7175, 0.2382, 0.4038], ["In", 0.4895, 0.4957, 0.4204], ["In", 0.7373, 0.7572, 0.4214], ["As", 0.1386, 0.3687, 0.3746], ["As", 0.3772, 0.1223, 0.3738], ["As", 0.1116, 0.8747, 0.3719], ["As", 0.3795, 0.6138, 0.373], ["As", 0.61, 0.3846, 0.3702], ["As", 0.8715, 0.1202, 0.3745], ["As", 0.6245, 0.8762, 0.3757], ["As", 0.8697, 0.6322, 0.3755], ["In", 0.0006, 0.2495, 0.3339], ["In", 0.2474, 0.9976, 0.3339], ["In", 0.9936, 0.7458, 0.3318], ["In", 0.2505, 0.4968, 0.3314], ["In", 0.4963, 0.2472, 0.3314], ["In", 0.7486, 0.9965, 0.3323], ["In", 0.5016, 0.7501, 0.3333], ["In", 0.7533, 0.5022, 0.3331], ["As", 0.125, 0.125, 0.2913], ["As", 0.375, 0.375, 0.2913], ["As", 0.125, 0.625, 0.2913], ["As", 0.375, 0.875, 0.2913], ["As", 0.625, 0.125, 0.2913], ["As", 0.875, 0.375, 0.2913], ["As", 0.625, 0.625, 0.2913], ["As", 0.875, 0.875, 0.2913], ["In", 0.0, 0.0, 0.2497], ["In", 0.25, 0.25, 0.2497], ["In", 0.0, 0.5, 0.2497], ["In", 0.25, 0.75, 0.2497], ["In", 0.5, 0.0, 0.2497], ["In", 0.75, 0.25, 0.2497], ["In", 0.5, 0.5, 0.2497], ["In", 0.75, 0.75, 0.2497], ["As", 0.125, 0.375, 0.2081], ["As", 0.375, 0.125, 0.2081], ["As", 0.125, 0.875, 0.2081], ["As", 0.375, 0.625, 0.2081], ["As", 0.625, 0.375, 0.2081], ["As", 0.875, 0.125, 0.2081], ["As", 0.625, 0.875, 0.2081], ["As", 0.875, 0.625, 0.2081], ["In", 0.0, 0.25, 0.1665], ["In", 0.25, 0.0, 0.1665], ["In", 0.0, 0.75, 0.1665], ["In", 0.25, 0.5, 0.1665], ["In", 0.5, 0.25, 0.1665], ["In", 0.75, 0.0, 0.1665], ["In", 0.5, 0.75, 0.1665], ["In", 0.75, 0.5, 0.1665], ["As", 0.125, 0.125, 0.1248], ["As", 0.375, 0.375, 0.1248], ["As", 0.125, 0.625, 0.1248], ["As", 0.375, 0.875, 0.1248], ["As", 0.625, 0.125, 0.1248], ["As", 0.875, 0.375, 0.1248], ["As", 0.625, 0.625, 0.1248], ["As", 0.875, 0.875, 0.1248], ["In", 0.9977, 0.0042, 0.0849], ["In", 0.2415, 0.2554, 0.0829], ["In", 0.0019, 0.5012, 0.08], ["In", 0.2504, 0.7478, 0.0832], ["In", 0.5043, 0.9947, 0.0834], ["In", 0.7459, 0.2561, 0.0843], ["In", 0.4973, 0.5028, 0.0851], ["In", 0.749, 0.7503, 0.0828], ["As", 0.138, 0.3842, 0.0373], ["As", 0.3726, 0.1247, 0.0437], ["As", 0.1123, 0.8684, 0.0431], ["As", 0.3718, 0.6172, 0.0418], ["As", 0.6301, 0.3948, 0.0434], ["As", 0.8777, 0.1347, 0.0451], ["As", 0.6088, 0.8553, 0.0414], ["As", 0.8628, 0.6215, 0.0394], ["In", 0.9693, 0.2926, 0.0056], ["In", 0.2587, 0.9759, 0.0093], ["In", 0.9738, 0.7614, 0.0008], ["In", 0.2771, 0.508, 0.9872], ["In", 0.5035, 0.2602, 0.0101], ["In", 0.7401, 0.0001, 0.016], ["In", 0.494, 0.7038, 0.9908], ["In", 0.7311, 0.511, 0.9894], ["Mg", 0.5306, 0.1704, 0.8983], ["O", 0.1711, 0.6318, 0.5], ["O", 0.0239, 0.6733, 0.8445], ["O", 0.9019, 0.1208, 0.8064], ["B", 0.3054, 0.4369, 0.5626], ["O", 0.9228, 0.2065, 0.9549], ["B", 0.6169, 0.3575, 0.9316], ["O", 0.8296, 0.4055, 0.6462], ["O", 0.4088, 0.989, 0.6823], ["O", 0.4981, 0.8363, 0.7163], ["Mg", 0.1086, 0.928, 0.6216], ["O", 0.8187, 0.5952, 0.6329], ["O", 0.024, 0.0901, 0.4721], ["O", 0.6072, 0.4423, 0.4586], ["B", 0.4908, 0.5068, 0.5723], ["B", 0.3034, 0.3568, 0.8475], ["O", 0.665, 0.1338, 0.9254], ["Mg", 0.6689, 0.5268, 0.7405], ["O", 0.7439, 0.4482, 0.7821], ["O", 0.4275, 0.5611, 0.4783], ["Mg", 0.6564, 0.7677, 0.9332], ["O", 0.4964, 0.0396, 0.5317], ["B", 0.4289, 0.6753, 0.4856], ["B", 0.1123, 0.6647, 0.4701], ["B", 0.2273, 0.9005, 0.551], ["B", 0.6222, 0.7483, 0.8506], ["O", 0.1107, 0.5965, 0.6667], ["O", 0.6381, 0.7987, 0.8168], ["O", 0.3811, 0.614, 0.9544], ["B", 0.5766, 0.9003, 0.733], ["O", 0.9113, 0.8631, 0.4397], ["O", 0.7198, 0.7094, 0.5268], ["O", 0.6928, 0.8323, 0.4725], ["O", 0.3415, 0.8751, 0.4189], ["B", 0.4325, 0.3138, 0.471], ["O", 0.0478, 0.5703, 0.9106], ["B", 0.3135, 0.9389, 0.6635], ["O", 0.5531, 0.8295, 0.5676], ["B", 0.9301, 0.0505, 0.6631], ["B", 0.3911, 0.8426, 0.4502], ["B", 0.0706, 0.5984, 0.9469], ["Mg", 0.4709, 0.8825, 0.5243], ["O", 0.9048, 0.8158, 0.8577], ["B", 0.9123, 0.7047, 0.8467], ["O", 0.5184, 0.5186, 0.5341], ["Mg", 0.1732, 0.4506, 0.6647], ["B", 0.3393, 0.2943, 0.9462], ["B", 0.7443, 0.3385, 0.7827], ["B", 0.1806, 0.3584, 0.7407], ["O", 0.8738, 0.0816, 0.6898], ["B", 0.3616, 0.0872, 0.9445], ["B", 0.8527, 0.9255, 0.9502], ["B", 0.0061, 0.2286, 0.562], ["B", 0.0971, 0.69, 0.6534], ["Mg", 0.5753, 0.1462, 0.7643], ["O", 0.0229, 0.1753, 0.5295], ["O", 0.7016, 0.4265, 0.933], ["O", 0.5886, 0.3975, 0.8426], ["O", 0.6509, 0.649, 0.7746], ["B", 0.6421, 0.987, 0.6464], ["B", 0.3775, 0.3392, 0.6649], ["B", 0.6755, 0.5286, 0.456], ["O", 0.0434, 0.7073, 0.9528], ["O", 0.9157, 0.2857, 0.573], ["O", 0.5301, 0.8398, 0.9546], ["O", 0.3353, 0.8302, 0.6768], ["O", 0.1365, 0.1099, 0.4219], ["O", 0.7892, 0.8601, 0.9299], ["Mg", 0.6866, 0.9675, 0.7951], ["O", 0.9744, 0.9961, 0.8488], ["B", 0.9558, 0.1042, 0.9476], ["O", 0.6362, 0.0846, 0.6617], ["O", 0.4514, 0.6877, 0.8984], ["O", 0.1517, 0.5653, 0.8128], ["O", 0.2574, 0.6781, 0.9083], ["O", 0.3868, 0.3523, 0.4392], ["O", 0.6359, 0.1203, 0.9918], ["O", 0.8257, 0.6441, 0.8393], ["O", 0.4153, 0.1607, 0.7485], ["B", 0.5794, 0.1725, 0.4679], ["O", 0.3934, 0.1929, 0.9371], ["O", 0.9726, 0.276, 0.4759], ["B", 0.7663, 0.19, 0.4856], ["O", 0.2745, 0.5233, 0.5399], ["B", 0.1542, 0.3306, 0.5924], ["B", 0.4212, 0.8795, 0.6941], ["O", 0.0795, 0.7827, 0.6401], ["O", 0.3318, 0.4298, 0.6603], ["O", 0.5428, 0.3387, 0.9047], ["O", 0.5778, 0.4109, 0.7239], ["O", 0.1324, 0.622, 0.4358], ["O", 0.8746, 0.9035, 0.9866], ["O", 0.1025, 0.2314, 0.5812], ["O", 0.5921, 0.9607, 0.614], ["Mg", 0.5007, 0.1251, 0.6888], ["B", 0.8956, 0.3129, 0.4528], ["O", 0.0335, 0.4801, 0.8544], ["O", 0.1194, 0.5312, 0.9706], ["O", 0.5698, 0.2044, 0.8461], ["O", 0.8497, 0.1381, 0.5015], ["O", 0.1257, 0.3952, 0.6183], ["O", 0.3665, 0.7347, 0.4603], ["O", 0.4739, 0.2089, 0.4728], ["O", 0.7896, 0.2638, 0.4567], ["B", 0.8853, 0.036, 0.8303], ["B", 0.5001, 0.6107, 0.8774], ["O", 0.7415, 0.3351, 0.6974], ["O", 0.8646, 0.4732, 0.5868], ["O", 0.237, 0.3474, 0.5657], ["B", 0.0103, 0.4763, 0.8914], ["O", 0.5865, 0.008, 0.7297], ["O", 0.1586, 0.1663, 0.9059], ["O", 0.911, 0.4262, 0.5288], ["Mg", 0.8486, 0.344, 0.936], ["O", 0.7548, 0.5298, 0.6904], ["O", 0.4336, 0.3765, 0.5018], ["O", 0.1432, 0.9178, 0.5698], ["O", 0.9858, 0.0175, 0.6367], ["O", 0.8294, 0.2715, 0.7746], ["O", 0.2162, 0.2977, 0.8624], ["O", 0.2399, 0.9817, 0.6436], ["B", 0.0677, 0.5707, 0.8365], ["O", 0.3728, 0.3517, 0.9755], ["O", 0.4718, 0.5066, 0.8818], ["Mg", 0.114, 0.7261, 0.8969], ["B", 0.4447, 0.9062, 0.9611], ["B", 0.3275, 0.2117, 0.7508], ["O", 0.3212, 0.1411, 0.5421], ["O", 0.9688, 0.5452, 0.4824], ["O", 0.6106, 0.2165, 0.7185], ["O", 0.4043, 0.3378, 0.8612], ["B", 0.8659, 0.5865, 0.4739], ["B", 0.1555, 0.1036, 0.9362], ["B", 0.7056, 0.772, 0.5002], ["O", 0.8604, 0.402, 0.9852], ["O", 0.6977, 0.9027, 0.6656], ["B", 0.1991, 0.4703, 0.7998], ["B", 0.1821, 0.5388, 0.5198], ["Mg", 0.7749, 0.8983, 0.8781], ["O", 0.8674, 0.6931, 0.4614], ["O", 0.3099, 0.8829, 0.5316], ["B", 0.5009, 0.4001, 0.8715], ["O", 0.6473, 0.8448, 0.7575], ["O", 0.1928, 0.2056, 0.474], ["B", 0.8275, 0.1587, 0.7813], ["O", 0.6584, 0.1799, 0.494], ["O", 0.0773, 0.8715, 0.8848], ["O", 0.0649, 0.0736, 0.9543], ["O", 0.733, 0.7159, 0.6749], ["O", 0.1641, 0.4379, 0.7666], ["B", 0.7766, 0.421, 0.6784], ["B", 0.1197, 0.1371, 0.4575], ["O", 0.5798, 0.6413, 0.851], ["O", 0.645, 0.6464, 0.9695], ["B", 0.6412, 0.7548, 0.7814], ["O", 0.3655, 0.8697, 0.9843], ["Mg", 0.7046, 0.555, 0.8207], ["O", 0.2526, 0.0631, 0.9523], ["O", 0.4859, 0.0486, 0.8681], ["O", 0.4022, 0.4387, 0.5795], ["O", 0.4646, 0.9103, 0.4662], ["O", 0.1525, 0.3619, 0.7071], ["O", 0.0496, 0.7594, 0.4727], ["B", 0.6433, 0.1692, 0.9584], ["B", 0.6012, 0.2956, 0.8278], ["B", 0.5322, 0.0894, 0.8389], ["O", 0.8875, 0.0234, 0.9351], ["B", 0.5993, 0.8581, 0.5988], ["O", 0.6476, 0.2801, 0.794], ["B", 0.4104, 0.0926, 0.537], ["O", 0.0994, 0.461, 0.5209], ["B", 0.8971, 0.3923, 0.5642], ["B", 0.2091, 0.2629, 0.8969], ["O", 0.7828, 0.995, 0.8364], ["B", 0.4628, 0.4845, 0.5044], ["O", 0.7544, 0.0918, 0.7644], ["O", 0.9587, 0.3946, 0.9062], ["B", 0.9486, 0.7767, 0.4582], ["O", 0.6509, 0.7995, 0.8806], ["O", 0.6431, 0.6153, 0.4345], ["B", 0.9926, 0.4745, 0.5108], ["O", 0.2533, 0.325, 0.9254], ["Mg", 0.7262, 0.0995, 0.7074], ["B", 0.9941, 0.8943, 0.8641], ["O", 0.6583, 0.7772, 0.6182], ["Mg", 0.5838, 0.6749, 0.5549], ["O", 0.284, 0.4221, 0.8183], ["O", 0.6074, 0.1285, 0.4343], ["B", 0.3567, 0.6589, 0.9198], ["O", 0.5551, 0.0493, 0.8056], ["O", 0.4849, 0.7224, 0.5116], ["O", 0.4191, 0.2463, 0.6697], ["O", 0.9031, 0.386, 0.4261], ["B", 0.6978, 0.7987, 0.652], ["B", 0.6344, 0.3246, 0.7136], ["O", 0.7762, 0.5252, 0.4741], ["O", 0.4411, 0.0125, 0.9467], ["B", 0.9613, 0.1702, 0.4952], ["Mg", 0.1914, 0.2146, 0.53], ["B", 0.8401, 0.4897, 0.6222], ["B", 0.769, 0.6159, 0.6653], ["O", 0.6049, 0.2824, 0.9616], ["O", 0.5482, 0.5687, 0.5937], ["O", 0.2381, 0.2615, 0.7556]]}, "definitions": "The barrier for holes is the channel's valence edge less the insulator's, and that for electrons is the insulator's conduction edge less the channel's. By our own rule, the glass's valence edge passes over one filled level for every 20 anions, which in oxides usually puts it 0.2 to 0.7 eV under the highest, and with nitrogen can put it further. Its conduction edge passes over up to as many empty levels that are spread over fewer than ten atoms.", "run_times": ["r²SCAN and HSE06 on the channel's crystal in our DFT code (8 atoms): 52 s on 16 vCPUs (AMD EPYC).", "melt, quench and vibrations of the glass with PET-MAD, 6 runs (132 atoms): 3,527 to 3,620 s each on 4 vCPUs (AMD EPYC).", "r²SCAN relaxation of the glass in our DFT code, 6 runs (132 atoms): 134 to 739 s each on 16 vCPUs (AMD EPYC, Intel Xeon).", "levels of the glass in our DFT code, once with HSE06 and twice with dielectric-dependent PBE0, 6 runs (132 atoms): 233 to 580 s each on 16 vCPUs (AMD EPYC, Intel Xeon).", "melt and quench of the insulator on the channel with PET-MAD, 10 runs (292 atoms): 1,295 to 1,854 s each on 16 vCPUs (AMD EPYC, Intel Xeon).", "r²SCAN relaxation of the stack in our DFT code, 10 runs (292 atoms): 366 to 967 s each on 16 vCPUs (AMD EPYC, Intel Xeon)."]}